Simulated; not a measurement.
{"formula": "CdIn4As4S", "space_group": "R3m", "property": "point defect", "of": {"defect": "As vacancy", "site": ["As", "3a", 0, 0, 0.9504]}, "method": {"name": "HSE06 supercell at one k-point, with the atoms held where r²SCAN+rVV10 left them after a search in PBEsol, and corrected for its size", "program": "VASP 6.6.1, with our DFT code for the band gap and the permittivities, our DFT code for the step to the valence-band top, and pydefect 0.10.1 for the correction", "known_error": "Seven anion vacancies' levels were 0.5 eV from measured ones on average. Any check of this hybrid's levels against measurement, here or in the notes, used r²SCAN's step from the supercell's highest filled level to the valence-band top. None was repeated with the hybrid's own step, which is used here. That step is calculated in our DFT code, and is taken to be the same in VASP."}, "notes": ["A shallow level's depth isn't the hybrid's own, since the model takes its mass and permittivity from the study in r²SCAN."], "caution": "Some of these results are doubtful; see the notes after them.", "structure": {"cell": {"a": 4.275, "c": 52.262}, "sites": [["Cd", "3a", 0, 0, 0], ["In", "3a", 0, 0, 0.1996], ["In", "3a", 0, 0, 0.3983], ["In", "3a", 0, 0, 0.6003], ["In", "3a", 0, 0, 0.7988], ["As", "3a", 0, 0, 0.1489], ["As", "3a", 0, 0, 0.5496], ["As", "3a", 0, 0, 0.7481], ["As", "3a", 0, 0, 0.9504], ["S", "3a", 0, 0, 0.3504]], "relaxed_in": "r²SCAN+rVV10", "starting_structure": "a calculated one from the Materials Project"}, "values": {"host_band_gap_eV": 0.47, "stable_charges": null, "transition_levels": [{"charges": "+3/+1", "above_valence_band_eV": null, "below_conduction_band_eV": null}, {"charges": "+1/0", "above_valence_band_eV": 0.47, "below_conduction_band_eV": 0.0, "kind": "shallow donor"}]}, "ground_state": {"method": "r²SCAN+rVV10", "program": "our DFT code", "energy_above_hull_meV_per_atom": 13, "magnetic_order": "none"}, "notes_on_the_results": {"notes": ["Charges from +3 to −1 were calculated, in a supercell of 70 atoms whose images lie 11.3 Å apart. There, at one mean-value k-point, away from Γ, VASP relaxed 16 defect structures with PBEsol, and then, with r²SCAN+rVV10, the best at each charge that the defect held. A relaxation stops, often at its first step in the second functional, once it is predicted to gain under 4 meV more in the first or 8 meV in the second, and that gain is counted. One that runs out of steps may have up to 50 meV left. The size correction (after Kumagai and Oba) uses a static permittivity of 12.6 to 12.9 by axis, from our DFT code's perturbation theory with r²SCAN. That functional gives this crystal a direct gap of only 0.19 eV, so the permittivity is a rough one, from a coarse k-mesh that avoids the points of high symmetry. Of three sites it is on the one that is lowest at a charge of +3, by 0.45 and 0.63 eV in PBEsol. Its other charges were started only there, and on another site its levels may differ. Of the four sites that As has, only three were calculated.", "VASP then ran HSE06 on six of the defect's structures and on the perfect cell, with the atoms held. Those are the states that were stable in r²SCAN or might become so, and the hybrid hasn't tested any other charge. The valence-band top is the perfect cell's highest level, moved by HSE06's own step from its k-point to the true top, and the gap of 0.5 eV is HSE06's by our DFT code. The step from the perfect cell's highest filled level to the valence-band top is 0.24 eV, by two HSE06 runs in our DFT code on r²SCAN+rVV10's structures: the perfect supercell at its one k-point, and the crystal's own cell on a k-mesh. Having only one k-point shifts that level, usually downwards through the exact exchange, and counting the step from it cancels that error.", "The level (+1/0) is shallow: no deeper state of its electron was found, and a hydrogen-like model with a calculated band mass of 0.059 free-electron masses binds it by under 0.01 eV.", "Counting from the valence-band top, the study from r²SCAN+rVV10's energies, in the same gap, has (+1/0) shallow, under 0.01 eV from the conduction-band bottom by a hydrogen-like model.", "At a charge of +3, its nearest Cd (at first 2.59 Å away) moves about 0.7 Å outwards, and its 3 nearest In (at first 2.62 Å away) move about 0.55 Å outwards. At a charge of +1, its nearest Cd (at first 2.59 Å away) moves about 0.55 Å outwards, and its 3 nearest In (at first 2.62 Å away) move by up to 0.5 Å outwards and 0.5 Å inwards.", "With so narrow a gap in r²SCAN the bands are far from parabolic, so the band mass is rough, and so is a shallow level's depth.", "The study in r²SCAN has these doubts, which the hybrid hasn't tested. With the Fermi level at the valence-band top, S on As's site and a distant vacancy of S together cost 0.5 eV less, so there this vacancy may turn into such a pair.", "Separate calculations, on this crystal or similar ones, suggest that, at a charge of +1 or 0, the vacancy may have a lower structure than this search found, in which an atom of another element has left its own site for the empty one. So the values that this is estimated to change most aren't given, and others may be off by some tenths of an eV. The other values and notes are for the structures that were found, which may persist behind a barrier that wasn't calculated.", "The remaining notes are on the crystal's structure and ground state.", "In r²SCAN+rVV10, a gap as narrow as this crystal's is often half the real one, or less."]}, "run_times": {"this_property": ["Our DFT code, r²SCAN single point, 2 runs (10 atoms): 8 s (49 k-points) and 16 s (169 k-points) on 4 vCPUs (AMD EPYC).", "Our DFT code, r²SCAN single point with band energies, 4 runs (10 atoms, 100 k-points): from 12 s (bands at 8 k-points) to 32 s (bands at 55 k-points) on 4 vCPUs, summing to 70 s.", "Our DFT code, HSE06 single point (10 atoms, 64 k-points): 59 s on 16 vCPUs (AMD EPYC).", "Our DFT code, HSE06 single point with band energies (10 atoms, 64 k-points, bands at 3 k-points): 1.8 min on 16 vCPUs (AMD EPYC).", "Our DFT code, r²SCAN DFPT permittivity and Born charges with their ground state (10 atoms, 25 k-points): 3.0 min on 4 vCPUs (AMD EPYC 9R45).", "Our DFT code, r²SCAN DFPT Γ-point phonons with their ground state (10 atoms, 25 k-points): 42 min on 4 vCPUs (Intel Xeon 6975P-C).", "pydefect, finite-size charge corrections, 26 runs: 2 to 5 s each on 4 vCPUs (AMD EPYC), summing to 65 s.", "Our DFT code, HSE06 single point of the perfect supercell for the step to the valence-band top (70 atoms, 1 k-point): 60 s on 16 vCPUs (Intel Xeon).", "Our DFT code, HSE06 single point with band edges for the step to the valence-band top (10 atoms, 98 k-points): 51 s on 16 vCPUs (Intel Xeon).", "Its runs, timed or not, include those on the perfect crystal, and the semilocal search for the defect's structures."]}}